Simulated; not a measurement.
{"formula": "K3AuSe2", "space_group": "R-3c", "property": "Mössbauer parameters", "of": {"nucleus": "197Au"}, "method": {"name": "r²SCAN+rVV10", "program": "dft", "known_error": "Those of linear gold(I) were 11 to 38% too small, and those of square-planar gold(III) up to 1.9 mm/s off, most of all where the measured one is near zero."}, "notes": ["Spin–orbit coupling is left out, which can move the gradients at and beside Au. In our tests it moved some heavy elements' by next to nothing, and Bi's in Bi₂Se₃ by over half.", "The line was fitted to shifts from −1.47 to +2.45 mm/s, so one outside that range may be further off.", "The remaining notes are on the crystal's structure and ground state.", "The gap in r²SCAN+rVV10 is typically 20 to 30% too narrow, by our tests.", "With spin–orbit coupling a gap in r²SCAN+rVV10 is usually too narrow, so it needn't be nearer the real one than the gap without."], "values": {"sites": {"Au": {"isomer_shift_mm_per_s": null, "quadrupole_splitting_mm_per_s": -5.77, "Vzz_1e21_V_per_m2": -54.4, "asymmetry": 0, "Vzz_axis": "along c (towards a neighbouring Se)"}}}, "structure": {"cell": {"a": 8.836, "c": 18.083}, "sites": [["K", "18e", 0.2908, 0, 0.25], ["Au", "6b", 0, 0, 0], ["Se", "12c", 0, 0, 0.1344]], "relaxed_in": "r²SCAN+rVV10", "starting_structure": "a measured one from the Crystallography Open Database"}, "ground_state": {"method": "r²SCAN+rVV10", "program": "dft", "energy_above_hull_meV_per_atom": 0, "magnetic_order": "none"}, "notes_on_the_results": {"notes": ["The parameters are for atoms at rest. Velocities are for the γ ray of 77.3 keV. The splitting has the sign of eQVzz, for the ground level's tabulated quadrupole moment Q of +547 mb (Stone, IAEA, INDC(NDS)-0833, 2021).", "At Au the isomer shift comes out as +3.67 mm/s.", "By Löwdin's projections in the DFT code, Au's d orbitals hold 9.73 electrons, and dxy + dx²−y² − (dxz + dyz)/2 − dz² is +0.24, with z along the axis of Vzz. These counts move charge from anions to cations, so they compare only between sites with like neighbours, and to about 0.03 electron. A positive imbalance makes Vzz more positive, but uneven p orbitals, which aren't counted, often outweigh it.", "The isomer shift is against a source in Pt, from the density at the nucleus by a straight line that is fitted to the measured shifts of 12 sites. It misses those by nearly a fifth of their range, so the shift isn't given as a value."]}, "run_times": {"this_property": ["r²SCAN+rVV10 single point with electric field gradients (12 atoms, 98 k-points): 17 s on 4 vCPUs (Intel Xeon).", "r²SCAN+rVV10 single point (12 atoms, 98 k-points): 31 s on 4 vCPUs (AMD EPYC).", "Together these used 3.2 vCPU-minutes."]}}